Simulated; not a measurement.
{"formula": "TbBi2O4Br", "space_group": "P4/mmm", "property": "point defect", "of": {"defect": "Se on Br's site"}, "method": {"name": "r²SCAN supercell at one k-point, searched from several starting structures in PBEsol, relaxed in VASP, given its energies by single points in our DFT code, corrected for its size, and set against HSE06's band edges", "program": "VASP 6.6.1 for the supercells' structures, with our DFT code for their energies, our DFT code for the band edges and the permittivity, and pydefect 0.10.1 for the correction", "known_error": "Twenty-four acceptors' levels were 0.26 eV from measured ones on average, and mostly too deep, and localised holes were up to 0.8 eV too deep; formation energies were 0.5 eV off for Schottky and Frenkel pairs, nearly all in halides, and a like calculation of neutral oxygen vacancies was 0.8 eV off. All those tests but the oxygen vacancies' had VASP's energies for the supercells, and not our DFT code's. The cells weren't relaxed again in our DFT code, which would usually change the energies only slightly. A capture's relaxation and emission peak are more sensitive to that."}, "notes": ["Charges from +1 to −1 were calculated, in a supercell of 64 atoms whose images lie 11.0 Å apart. There, at one mean-value k-point, away from Γ, VASP relaxed nine defect structures with PBEsol, and then, with r²SCAN, the best at each charge that the defect held. A relaxation stops, often at its first step in the second functional, once it is predicted to gain under 4 meV more in the first or 8 meV in the second, and that gain is counted. One that runs out of steps may have up to 50 meV left. The size correction (after Kumagai and Oba) uses a static permittivity of 16 to 28 by axis.", "The competing phases have Tb only as trivalent, so a real phase with another valence could raise the defect's least cost.", "A real Tb ion may take a hole itself, and turn tetravalent, so a state or level that has holes on other atoms may not be real.", "Only the nearest neighbours are listed, so longer bonds may be left out.", "The remaining notes are on the crystal's structure and ground state.", "Tb is calculated as trivalent, with its 4f electrons held in the core, so their moment and levels are left out. Its PAW file is pslibrary's, regenerated with an added f projector that was set by agreement with VASP.", "Tb's filled 4f level can really lie above the anions' bands, and narrow the gap greatly.", "The gap in r²SCAN is typically 20 to 30% too narrow, by our tests.", "With spin–orbit coupling a gap in r²SCAN is usually too narrow, so it needn't be nearer the real one than the gap without.", "The ground state's values with spin–orbit coupling are our DFT code's without it, plus the changes that VASP finds in r²SCAN, since our DFT code can't add it with our PAW files that hold 4f electrons in the core."], "caution": "Some of these results are doubtful; see the notes after them.", "values": {"host_band_gap_eV": 2.27, "stable_charges": null, "transition_levels": [{"charges": "0/-1", "above_valence_band_eV": 1.12, "below_conduction_band_eV": 1.16, "kind": "hole localised at the defect"}], "formation_energy_with_fermi_level_at_valence_band_top_eV": {"0": 0.5, "-1": 1.61}, "formation_energy_with_fermi_level_in_mid_gap_eV": 0.48, "growth_for_these_energies": {"favours_the_defect": "most", "chemical_potentials_from_elements_at_0_K_eV": {"Se": -0.12, "Br": -1.86}, "in_equilibrium_with": ["solid Tb₂O₃ from the Materials Project", "solid Bi₂O₂Se from the Materials Project", "solid Tb₃Bi₅O₁₂ (structure by analogy)", "solid Tb₂O(SeO₃)₂ from the Materials Project"]}, "unpaired_electrons": {"0": 1, "-1": 0}, "capture_of_a_carrier": {"charge_before": 0, "captures": "electron", "zero_phonon_line_eV": 1.16, "relaxation_energy_eV": 0.4, "mean_phonon_energy_meV": 36, "huang_rhys_factor": 11.3, "classical_barrier_to_nonradiative_capture_eV": 0.35, "emission_peak_if_radiative_eV": 0.75, "emission_width_at_300_K_eV": 0.37}}, "structure": {"cell": {"a": 3.886, "c": 9.265}, "sites": [["Tb", "1a", 0, 0, 0], ["Bi", "2h", 0.5, 0.5, 0.2683], ["O", "4i", 0, 0.5, 0.1497], ["Br", "1b", 0, 0, 0.5]], "relaxed_in": "r²SCAN", "starting_structure": "a measured one from the Crystallography Open Database"}, "ground_state": {"method": "r²SCAN", "program": "our DFT code", "energy_above_hull_meV_per_atom": 0, "magnetic_order_without_4f_moments": "none"}, "notes_on_the_results": {"notes": ["Aligned by the mean electrostatic potential, HSE06's valence-band top lies 0.41 eV below r²SCAN's, and its conduction-band bottom 0.13 eV above r²SCAN's, whose gap is 1.74 eV with the supercell's settings. These values leave out spin–orbit coupling, which narrows the ground state's gap by 0.18 eV. The 4f electrons of Tb are held in the core, so any band edge, level or trapping that they would bring is left out. Unless it is said below, a deep level stays put while those edges move, so its depth changes by that edge's shift.", "The formation energies and levels are from single points in our DFT code with r²SCAN, at the same k-point, on the structures that VASP relaxed: the perfect cell's and the defect's at charges of +1, 0 and −1, and also as the trapped hole distorts it. The elements' energies are our DFT code's too, as the chemical potentials are. The structures, the spins, the orbitals that decide which states count and the relaxation that follows a capture are VASP's. So are r²SCAN's own gap and band edges above. Our DFT code holds the 4f electrons of Tb in the core too, with an f projector that was set by agreement with VASP.", "At the level (0/−1) the hole is localised on a single Se (one with 8 Bi neighbours). Its energy is taken from the orbital that it empties, in the distorted cell with that orbital filled, since r²SCAN would spread it out, and moves with the valence-band top from r²SCAN to HSE06. It isn't known whether the defect can turn positive.", "At a charge of −1, it has 8 Bi at 3.41 to 3.44 Å, 8 O at 3.77 to 3.80 Å, 4 Br at 3.91 Å and 2 Tb at 4.65 Å, where Br had 8 Bi at 3.49 Å, 8 O at 3.78 Å, 4 Br at 3.89 Å and 2 Tb at 4.63 Å. At a charge of 0 the defect has the localised hole. 60% of its orbital is on one Se. The Se's 8 bonds to Bi, of 3.41 to 3.44 Å, lengthen by 0.04 Å. Farther out, two Br at 3.91 Å move most, by 0.09 Å inwards.", "At a charge of 0 the defect can capture an electron from the conduction-band bottom, which frees 1.16 eV. The atoms then move, by 2.3 amu^½ Å in mass-weighted distance, and give 0.40 eV to phonons, so the emission peaks at 0.75 eV. Of that relaxation, 0.25 eV is the correction for the cell's size, mostly for the ions' polarisation beyond it. The motion and its forces are only those within the cell. By the forces that set off that motion, the phonons' mean energy is 36 meV, and so the Huang–Rhys factor is 11. That makes the band 0.28 eV wide at half its height in the cold, and 0.37 eV at 300 K. The two states' parabolas cross 0.35 eV up, which is the classical barrier to capture without light. Any error in HSE06's gap passes into these energies. Stiff modes rule the phonons' mean energy, so the Huang–Rhys factor is a lower bound. In our tests in GaN, this method's emission peaks were 0.15 to 0.9 eV too low.", "This method gives each carrier all of its band edge's move from r²SCAN to HSE06, or none of it, though a carrier may really take a part. Carriers in a wide orbital are given all of it, which raises the calculated state by 0.8 eV at a charge of +1, and may be too much. So the energy at a charge of +1 turns on that, and isn't settled. That leaves the list of stable charges unsettled.", "Whether the perfect crystal traps a hole as deeply isn't known.", "Br₂ and O₂ are taken as no richer than at 1000 K and 1 bar, and all else is at 0 K. With the Fermi level less than 0.66 eV below the conduction-band bottom its energy is below zero, so it would form until it had pushed the Fermi level back.", "With two or more holes, this defect may have a lower structure than the search found, since the atoms around it can then bond or move in more ways than were tried. So the values that this is likeliest to change aren't given, and the others are for the structures that were found.", "The remaining notes are on the crystal's structure and ground state.", "The ground state's band edges weren't searched for again with spin–orbit coupling, so its gap with that may be too wide."]}, "run_times": {"this_property": ["Our DFT code, r²SCAN single point, 2 runs (8 atoms): 11 s (72 k-points) and 13 s (256 k-points) on 4 vCPUs (Intel Xeon).", "Our DFT code, HSE06 single point with band energies (8 atoms, 72 k-points, bands at 2 k-points): 33 s on 16 vCPUs (Intel Xeon).", "Our DFT code, r²SCAN single point with band energies (8 atoms, 128 k-points, bands at 4 k-points): 14 s on 4 vCPUs (Intel Xeon).", "Our DFT code, r²SCAN DFPT Γ-point phonons, permittivity and Born charges with their ground state (8 atoms, 100 k-points, 400-point k-mesh for the field's response in a reduced basis, 1,176-point k-mesh for the sum of the electric susceptibility): 80 s on 16 vCPUs (AMD EPYC).", "pydefect, finite-size charge corrections, 17 runs: 1 to 5 s each on 4 vCPUs (AMD EPYC), summing to 44 s.", "Our DFT code, r²SCAN single point, 5 runs (64 atoms, 1 k-point): from 12 s to 34 s (spin-polarised) on 16 vCPUs (Intel Xeon), summing to 99 s.", "Our DFT code, r²SCAN single point with band energies (8 atoms, 128 k-points, bands at 18 k-points): 6 s on 16 vCPUs (Intel Xeon).", "Its runs, timed or not, include those on the perfect crystal, and any on an element, but not those behind its hull of competing phases."]}}